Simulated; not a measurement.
{"film": "amorphous InGaZnO₄ (cooled at 270 K/ps)", "defect": "an oxygen vacancy", "method": "Plane-wave PAW DFT in VASP 6.6.1, with the potentials In_d, Ga_d_GW, Zn, O and H, at 450 eV, in a periodic amorphous cell of about 72 metal atoms, made self-consistent at the one k-point (¼, ¼, ¼). Each run begins with a rough one in PBEsol, which in a charged cell gives a BRMIX warning, as it starts from neutral atoms. Every run is a single point at a structure that r²SCAN relaxed in our DFT code, in a cell that a learned potential had quenched. A defect's structure is a minimum from a search about one site. It needn't be the lowest there, nor its charge the stable one. The cell has one defect for about 100 O, and a uniform background cancels any charge. Its O are matched to the perfect film's by the least movement, which also names any vacant site, and a distance from the defect is from the nearest of that site and its H. The O K edge is the absorption of X-rays by one O's 1s electron, in the dipole approximation, as the mean of three polarisations. The cell is made self-consistent, without spin, with a whole 1s electron or half of one taken from that O and from the cell, in the meta-GGA r²SCAN or LAK. With that density held, the empty levels are found at four special k-points. A line's energy is its level, plus the cost in total energy of the whole hole in the same functional, plus one constant for each method, which puts crystalline ZnO's highest peak at 537.6 eV, the median of seven published spectra, which span 1.1 eV. Lines are Gaussians, 1 eV wide at half height, and there are no vibrations or excitations of a second electron. Everything is for 528 to 548 eV. The edge is where the cross-section first reaches 0.25 Mb, the mean energy is weighted by it, and a peak is a maximum that stands out by 3% of the highest. An initial-state shift is the depth of r²SCAN's 1s level with no hole, less the mean in the perfect cell. For that, the levels of the half of the atoms that lie furthest from the defect are aligned with the perfect cell's. The O is the hydroxyl's, or at a vacancy the one within 4 Å whose level the vacancy changes most, up or down. It's compared with the O at the same site of the perfect film. A film's spectrum would be the mean over all its O. In, Ga and Zn count as bonded to O within 2.65, 2.35 and 2.5 Å, and to H within 2.45, 2.2 and 2.25, and H to O within 1.3.", "film's_making": "The film is modelled by 8 cubic, periodic and stoichiometric cells of 168 atoms, with no surface and no hydrogen of their own. A learned potential cooled each from a melt, at 270 K/ps from 1,900 to 700 K, at no pressure. r²SCAN relaxed the cells to zero pressure, though a cube keeps a shear stress of about 1 GPa, and aged them: it put a vacancy (neutral, and +2) or a proton at each O, or a hydride beside each metal atom, relaxed, undid that and relaxed again, and kept any form that was over 0.04 eV lower with no O–O or metal–metal bond. A wider search can still find lower ones. A sputtered or ALD film isn't made so, and its structure may differ.", "known_errors": "At three sites in r²SCAN with a whole hole, a 3×3×3 mesh in place of the four k-points changed the cross-section by 1% on average, and moved the edge and peaks by at most 0.1 eV, though a faint peak can come or go. No larger cell was tried, and no second code has repeated a spectrum.", "lab_check": "Six measured peaks of crystalline β-Ga₂O₃, In₂O₃ and Mg(OH)₂ were compared with our nearest ones. On the scale that we had fixed beforehand, from the highest peaks of ZnO and MgO, r²SCAN's with a whole hole were 1.0 eV off on average, or 30% of the peaks' spacing, which misses our bar of 15%. That matched different peaks of MgO, so after seeing the spectra we set the scale here on ZnO alone. On it the miss is 0.5 eV (15%) with a whole hole in either functional, which is no fresh test. Half a hole does as well on the oxides, but gives no separate first peak in the hydroxide. The heights weren't checked, and we found no measured spectrum of a film like these or of a defect.", "series": "O K edges: oxygen vacancies in amorphous InGaZnO₄ (cooled at 270 K/ps)", "cell": {"name": "cell 8, site 107", "atoms_with_no_defect": "In24 Ga24 Zn24 O96", "side_Å": 12.96, "film's_density_g/cm³": 5.75}, "charge": "0", "metals_about_the_vacant_site_in_the_perfect_film": "InZn2", "atoms_within_4_Å_of_the_defect_or_described_below,_by_their_numbers_in_this_cell,_xyz_in_Å": "the vacant site: 0.00 0.00 0.00; Zn 69: 0.74 -0.87 1.22; Zn 51: 1.22 1.06 -0.41; In 2: -2.11 -1.32 -0.54; O 76: -2.54 0.59 -1.18; O 77: -0.74 -2.60 -1.31; O 90: -0.29 -2.28 2.15; O 140: 2.21 0.68 -2.17; O 152: 1.31 0.23 2.93; O 79: 0.71 3.09 -0.55; Zn 49: 0.73 0.95 -3.38; Ga 46: 2.20 1.73 2.24; O 102: 2.21 -2.38 1.58; O 83: 3.11 1.80 0.55; O 116: -0.69 -0.36 -3.59; O 115: -3.47 -1.03 1.03; Zn 61: -0.04 -2.24 -3.16; O 156: -0.58 2.36 -3.05; O 75: 0.86 2.94 2.50", "about_this_form": ["In r²SCAN this form's highest filled level lies 0.3 to 0.7 eV under the conduction edge. ", "The perfect film here is a lower form of the cell, to which the search for this defect led."], "O": "atom 77", "is": "the most changed O within 4 Å", "neighbours_(and_how_many_O_each_metal_has)": "Ga at 1.84 Å (4 O), Zn at 2.02 Å (4 O), In at 2.03 Å (4 O)", "from_the_defect_Å": 3.01, "in_the_perfect_film": "Ga at 1.83 Å (4 O), Zn at 1.98 Å (4 O), In at 2.08 Å (5 O)", "moved_from_there_Å": 0.09, "initial-state_shift_in_r²SCAN_eV": 0.15, "of_which_the_change_from_the_perfect_film_eV": 0.32, "absorption_in_the_perfect_film": {"cross-section_in_Mb_at_every_0.5_eV_from_528_eV": {"r²SCAN, whole hole": "0.00 0.00 0.00 0.00 0.00 0.02 0.07 0.18 0.32 0.49 0.74 1.03 1.24 1.20 0.92 0.70 0.58 0.51 0.45 0.45 0.52 0.59 0.64 0.62 0.54 0.47 0.44 0.41 0.39 0.39 0.43 0.52 0.56 0.52 0.51 0.52 0.48 0.42 0.37 0.34 0.32", "r²SCAN, half a hole": "0.00 0.00 0.00 0.00 0.01 0.04 0.10 0.20 0.33 0.49 0.61 0.79 1.10 1.27 1.22 1.03 0.81 0.63 0.57 0.60 0.63 0.68 0.74 0.74 0.66 0.60 0.54 0.48 0.44 0.47 0.56 0.62 0.62 0.63 0.64 0.61 0.56 0.48 0.40 0.37 0.37", "LAK, whole hole": "0.00 0.00 0.00 0.00 0.00 0.03 0.09 0.20 0.34 0.52 0.79 1.08 1.27 1.16 0.84 0.65 0.54 0.49 0.43 0.43 0.50 0.57 0.61 0.58 0.51 0.44 0.41 0.39 0.38 0.38 0.43 0.53 0.55 0.52 0.52 0.51 0.46 0.39 0.35 0.32 0.32"}, "peaks_in_eV_(and_Mb)": {"r²SCAN, whole hole": "534.2 (1.27), 539.1 (0.65), 543.9 (0.56)", "r²SCAN, half a hole": "534.6 (1.27), 539.2 (0.76), 544.9 (0.64)", "LAK, whole hole": "534.1 (1.28), 539.0 (0.61), 543.9 (0.55)"}, "edge_eV": {"r²SCAN, whole hole": 531.78, "r²SCAN, half a hole": 531.72, "LAK, whole hole": 531.7}, "mean_energy_eV": {"r²SCAN, whole hole": 538.76, "r²SCAN, half a hole": 538.97, "LAK, whole hole": 538.67}}, "absorption_with_the_defect": {"cross-section_in_Mb_at_every_0.5_eV_from_528_eV": {"r²SCAN, whole hole": "0.00 0.00 0.00 0.00 0.01 0.07 0.28 0.41 0.33 0.38 0.57 0.77 0.92 1.11 1.13 0.92 0.66 0.49 0.45 0.46 0.48 0.53 0.62 0.64 0.55 0.52 0.51 0.44 0.39 0.38 0.42 0.52 0.57 0.46 0.41 0.47 0.46 0.42 0.39 0.35 0.33", "r²SCAN, half a hole": "0.00 0.00 0.00 0.00 0.03 0.14 0.38 0.46 0.41 0.43 0.50 0.60 0.82 1.13 1.33 1.20 0.86 0.66 0.59 0.56 0.55 0.62 0.72 0.72 0.71 0.71 0.59 0.49 0.45 0.46 0.56 0.67 0.61 0.52 0.56 0.55 0.51 0.47 0.42 0.38 0.38", "LAK, whole hole": "0.00 0.00 0.00 0.00 0.01 0.11 0.32 0.36 0.30 0.40 0.60 0.79 0.94 1.14 1.10 0.83 0.58 0.46 0.44 0.44 0.46 0.51 0.60 0.60 0.53 0.50 0.48 0.41 0.37 0.37 0.42 0.53 0.55 0.44 0.41 0.46 0.44 0.40 0.37 0.34 0.33"}, "peaks_in_eV_(and_Mb)": {"r²SCAN, whole hole": "531.4 (0.41), 534.8 (1.16), 539.3 (0.65), 543.9 (0.57), 545.7 (0.48)", "r²SCAN, half a hole": "531.4 (0.47), 535.0 (1.33), 539.2 (0.73), 543.6 (0.67), 545.2 (0.57)", "LAK, whole hole": "531.3 (0.38), 534.7 (1.16), 539.2 (0.62), 543.8 (0.57), 545.6 (0.47)"}, "edge_eV": {"r²SCAN, whole hole": 530.93, "r²SCAN, half a hole": 530.74, "LAK, whole hole": 530.82}, "mean_energy_eV": {"r²SCAN, whole hole": 538.68, "r²SCAN, half a hole": 538.79, "LAK, whole hole": 538.61}}, "change_from_the_perfect_film_eV": {"edge": {"r²SCAN, whole hole": -0.84, "r²SCAN, half a hole": -0.98, "LAK, whole hole": -0.89}, "mean energy": {"r²SCAN, whole hole": -0.07, "r²SCAN, half a hole": -0.18, "LAK, whole hole": -0.05}}, "run_times": ["r²SCAN ground state, with core levels and field gradients, in VASP, 2 runs (167 to 168 atoms): 798 to 933 s each on 16 vCPUs (AMD EPYC).", "r²SCAN single point with a core hole, and its absorption at that density, in VASP, 2 runs (167 to 168 atoms): 2,412 to 3,097 s each on 16 vCPUs (AMD EPYC, Intel Xeon).", "r²SCAN single point with half a core hole, and its absorption at that density, in VASP, 2 runs (167 to 168 atoms): 2,385 to 2,391 s each on 16 vCPUs (AMD EPYC, Intel Xeon).", "LAK single point with a core hole, and its absorption at that density, in VASP, 2 runs (167 to 168 atoms): 2,026 to 2,126 s each on 16 vCPUs (Intel Xeon).", "LAK ground state, with core levels and field gradients, in VASP, 2 runs (167 to 168 atoms): 852 to 2,368 s each on 16 vCPUs (AMD EPYC, Intel Xeon)."]}